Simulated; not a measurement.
{"formula": "BaV6O11", "space_group": "P6_3/mmc", "property": "the elastic constants, and the bulk, shear and Young's moduli", "method": {"name": "small strains, starting from the crystal as relaxed in RPBE", "program": "our DFT code", "run_in": "RPBE", "as_run": ["Our DFT code strained the relaxed crystal, in RPBE."], "in_general": "The cell is strained slightly along each independent direction, its atoms are relaxed, and the elastic constants are read from the stresses, in the ground state's own method and magnetic order. The moduli are Hill's means for a dense polycrystal at 0 K. They say how a perfect crystal gives at first, and nothing of when it yields or breaks. Our DFT code, VASP or ABINIT gives the forces and stresses, and our own scripts fit the constants to them. Outside our DFT code they also relax the atoms, and they correct VASP's stress for its cutoff.", "caveats": ["The ground state's runs didn't search the filling of the open d or f shell, so a state of lower energy, perhaps with a gap, may have been missed."]}, "notes": ["Our DFT code strained the relaxed crystal, in RPBE."], "caution": "Some of these results are doubtful; see the notes after them.", "structure": {"cell": {"a": 5.877, "c": 13.477}, "sites": [["Ba", "2c", "1/3", "2/3", 0.25], ["V", "2d", "1/3", "2/3", 0.75], ["V", "4e", 0, 0, 0.1463], ["V", "6g", 0.5, 0, 0], ["O", "4f", "1/3", "2/3", 0.5857], ["O", "6h", 0.8486, 0.6972, 0.25], ["O", "12k", 0.1698, 0.3396, 0.079]], "relaxed_in": "RPBE", "starting_structure": "a calculated one from the Materials Project"}, "values": {"bulk_modulus_in_GPa": null, "shear_modulus_in_GPa": null, "Young's_modulus_in_GPa": null}, "notes_on_the_results": {"notes": ["Stiffness: no reliable result. A strained cell lies 0.5 meV per atom lower than it would if its stress were linear in the strain, so the stresses give no reliable elastic constants. That can happen where a strain lets an open shell's orbitals or spins settle into another state, or where the crystal is near an instability.", "A linear fit to the stresses all the same gives, in GPa, C₁₁ = 311, C₁₂ = 135, C₁₃ = 101, C₃₃ = 235, C₄₄ = 80.7 (atoms relaxed under strains of about 2%, x along a and y in the plane of a and b). Hill's mean of those gives a bulk modulus of 167 GPa and a shear modulus of 84.1 GPa. These numbers may be far off, and don't count as results."]}, "run_times": {"this_calculation": ["Our DFT code, RPBE relaxation in a fixed cell for the elastic constants, 5 runs (36 atoms, 720 k-points, spin-polarised): from 2.9 min (5 steps) to 77 min (12 steps) on 16 vCPUs, summing to 2.5 h.", "Our DFT code, RPBE single point for the elastic constants (36 atoms, 720 k-points, spin-polarised): 72 s on 16 vCPUs (AMD EPYC).", "Together these used 40 vCPU-hours."]}}